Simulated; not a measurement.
{"formula": "Zr3Fe8Co", "space_group": "R3m", "property": "plasma frequency and Fermi velocity", "method": {"name": "r²SCAN", "program": "The DFT code and BoltzTraP2 26.3.1", "known_error": "In our tests on 28 metals, its plasma frequencies missed the measured ones by 13% in the median and were mostly too high, most of all in the magnets Fe and FeSn, at 1.7 and 2.6 times the measured."}, "notes": ["BoltzTraP2 interpolated the bands from 826 irreducible k-points. The sums over the Fermi surface are at 300 K, without spin–orbit coupling. The plasma frequency is Drude's, unscreened. All electrons are taken to have one mean free path λ, which isn't calculated. Correlations that make electrons heavier are left out.", "These are the figures of the magnetic order that is given, and can change much with that order.", "The remaining notes are on the crystal's structure and ground state.", "r²SCAN puts the magnetic metals Cr, Fe and Co too low in energy beside many of their compounds, so one that has been made can seem unstable, most of all where that element is among its competing phases.", "r²SCAN can give a metal moments that are too large, or that the real one lacks, and can choose the wrong order."], "structure": {"cell": {"a": 4.93, "c": 24.185}, "sites": [["Zr", "3a", 0, 0, 0], ["Zr", "3a", 0, 0, 0.1288], ["Zr", "3a", 0, 0, 0.511], ["Fe", "3a", 0, 0, 0.3161], ["Fe", "3a", 0, 0, 0.8165], ["Fe", "9b", 0.1672, 0.8328, 0.3987], ["Fe", "9b", 0.1671, 0.8329, 0.9007], ["Co", "3a", 0, 0, 0.6314]], "relaxed_in": "r²SCAN", "starting_structure": "a calculated one from the Alexandria database"}, "values": {"plasma_frequency_eV": 2.53, "rms_fermi_velocity_1e5_m_per_s": 2.13, "resistivity_times_mean_free_path_1e-16_ohm_m2": 19.2, "lowest_plasma_frequency_eV": 2.17, "highest_plasma_frequency_eV": 2.69, "resistivity_times_mean_free_path_along_best_axis_1e-16_ohm_m2": 17.8, "resistivity_times_mean_free_path_along_worst_axis_1e-16_ohm_m2": 23.0, "spin_polarisation_of_current_percent": 38}, "ground_state": {"method": "r²SCAN", "program": "dft", "energy_above_hull_meV_per_atom": 80, "magnetic_order": "ferrimagnetic"}, "notes_on_the_results": {"notes": ["The plasma frequency is 2.69 eV in the ab plane and 2.17 along c, with a root mean square of 2.53.", "The resistivity times λ is 17.8 × 10⁻¹⁶ Ω m² in the ab plane and 23.0 along c, with a harmonic mean of 19.2.", "The mean plasma frequency is 2.10 eV for the majority spin and 1.41 eV for the minority spin, which add in squares. In these sums the two spins have 0.27 and 0.49 states per eV and atom, with root-mean-square velocities of 2.98 and 1.48 × 10⁵ m/s. With one relaxation time, the current's spin polarisation is 38%, in favour of the majority spin."]}, "run_times": {"this_property": ["r²SCAN single point with band energies, 10 runs (12 atoms, 500 k-points, spin-polarised): from 35 s (bands at 58 k-points) to 88 s (bands at 275 k-points) on 16 vCPUs, summing to 10 min.", "BoltzTraP2, band interpolation and Boltzmann transport, 4 runs (12 atoms): from 6 s (15 bands, 58 irreducible k-points) to 10 s (15 bands, 826 irreducible k-points) on 4 vCPUs (AMD EPYC), summing to 28 s.", "Together these used 2.7 vCPU-hours."]}}